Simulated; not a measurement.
{"defect": "Al in place of Pt", "place": "in the electrode's outer plane at interface 1", "stack": "amorphous HfO₂ between Pt(111) electrodes", "series": ["The electrode's outermost Pt site at interface 1, in a stack of amorphous HfO₂ between Pt(111) electrodes, by what takes it", "Al in place of Pt, in a stack of amorphous HfO₂ between Pt(111) electrodes, by its depth"], "model": "The clean cell has 213 atoms and an area of 101 Å², with sides of 10.0 and 10.0 Å. It repeats the electrode and the oxide with no vacuum, so it's a shorted capacitor with two interfaces, whose outer planes of metal are 19.1 Å apart. The electrode is 5 atomic planes of fcc Pt(111). It has r²SCAN's lattice. The oxide has its exact formula, with no further oxygen for the electrode. So thin a glass lies partly in layers along the electrodes. The learned potential PET-MAD melted the oxide and cooled it over 19 ps to its bulk's density, with springs that kept the electrode whole and the layers from mixing. r²SCAN took the lowest of 3 such stacks, tried 28 local disturbances on it (none of the last round lowered it by over 0.06 eV), and relaxed its atoms and period. It is one model, and a real interface has many structures. A barrier comes from a straight line through the oxide's inner potentials, extended towards the metal, though in a glass they can bend. ", "method": "Plane-wave PAW DFT, with waves that fade out about a cutoff of 510 eV and end at 561, a shifted 2×2×1 k-mesh and 0.2 eV of Gaussian smearing, extrapolated to none. The meta-GGA r²SCAN relaxed all the atoms. The screened hybrid HSE06, the meta-GGA LAK and the GGA PBEsol are single points on its structures. Each functional's last run had a search for lower electronic states, and a free spin unless a note says otherwise. A hybrid gives the oxide the widest gap of these, and is the least suited to the metal. The learned potential PET-MAD relaxed 11 starts at this site. r²SCAN relaxed 3 of the resulting forms. Before r²SCAN's lowest form was chosen, another learned potential relaxed 64 distortions of the best so far, which gave no new form to try. The lattice is the clean stack's. Every formation energy includes r²SCAN's step to a 4×4×1 mesh, which is +0.10 eV. The oxide's band edges are its bulk's in the same functional, lined up by the potential at its inner atoms. A glass's lie in the tails of its bands. The cell is neutral, so any charge on the defect comes from the electrodes, whose Fermi level sets it. Every value is for this cell's 9.9 × 10¹³ defects per cm², with no correction to a lone defect. Inside the oxide that density favours smaller charges, lowers a positive defect's levels and raises a negative one's. No value has vibrations or temperature.", "known_errors": "Against 10 measured barriers for electrons, in stacks with stoichiometric interfaces, HSE06 was 1.34 eV off on average (42% of their size), mostly too low. That failed our check, as it did no better between like cases than predicting no change. Against 8 measured barriers for electrons, in stacks with oxidised interfaces, HSE06 was 0.80 eV off on average (25% of their size), mostly too low. That failed our check, as it did no better between like cases than predicting no change. A defect's shift of the barrier had the measured sign in 9 of 9 cases in HSE06, as a median over sites, though 7 of those medians were under 0.1 eV. No formation energy or size of a shift was checked. Where this model's barriers differ from a real gate's, a defect inside the oxide can take another charge there, and its energy differs by about its charge times that. In r²SCAN, doubling the cell's area (at one k-point) lowered the formation energies of charged defects inside the oxide by 0.07 to 0.21 eV in HfO₂ (four cases, averaging 3.5% of their mean size) and by 0.4 to 0.5 eV in SiO₂ (three, 23%). It moved two in amorphous Al₂O₃ by −0.1 and +0.7 eV, the second of which had rebuilt the small cell's glass, and two at an interface by up to 0.06 eV. A harder search, from other random starts, agreed within 0.02 eV in 22 of 23 sampled cases, and lowered one O vacancy in a glass by 1.4 eV (23%). Both used only PET-MAD. Further starts from another learned potential lowered 5 of 50 cases by over 0.1 eV, by a median of 0.4 eV (19%) and up to 4.8, and the method says whether this case had those. No search annealed, so a lower form can still be missed, above all in a glass.", "notes": ["With a free spin HSE06 makes a false magnet of this electrode (0.46 μB on its average atom), so its values here have no spin.", "With a free spin LAK makes a false magnet of this electrode (0.43 μB on its average atom), so its values here have no spin."], "conventions": "A formation energy exchanges atoms with fcc Al and fcc Pt. A solid element has its r²SCAN structure and no spin, and a hybrid's energy for a metal is a doubtful zero. Edges and peaks count from the Fermi level, and the near atoms' places from the defect, with z rising through the oxide from interface 1 to 2. The barrier runs from the Fermi level to the oxide's conduction edge. The bands' shift fades towards a far electrode because the two are shorted. The barrier's shift follows that of the bands back to the nearer interface, and a positive one raises the electrode's effective work function.", "the_site_in_the_clean_stack_in_r²SCAN": [{"atom": "Pt65", "bonds_angstrom": ["O 2.14", "Pt 2.73", "Pt 2.73", "Pt 2.73", "Pt 2.78", "Pt 2.80", "Pt 2.81", "Pt 2.87", "Pt 2.88", "Pt 2.99"], "bader_charge": 0.01}], "formation_energy_eV": {"HSE06": -3.17, "LAK": -2.86, "r²SCAN": -2.9, "PBEsol": -2.73}, "electron_barrier_of_the_clean_interface_eV": {"HSE06": 3.23, "LAK": 2.77, "r²SCAN": 2.7, "PBEsol": 2.36}, "shift_of_that_barrier_eV": {"HSE06": -0.06, "LAK": -0.05, "r²SCAN": -0.05, "PBEsol": -0.04}, "agreement_of_the_functionals": {"formation_energy": "the same sign in all, with a spread of 0.44 eV, or 15% of its mean size", "shift_of_the_barrier": "the same sign in all, with a spread of 0.02 eV"}, "relaxed_structure": {"r²SCAN": {"bonds_angstrom": {"Al214": {"O159": 1.82, "Pt51": 2.57, "Pt52": 2.67, "Pt69": 2.68, "Pt48": 2.68, "Pt68": 2.71, "Pt64": 2.81, "Pt66": 2.82, "Pt61": 2.84, "Pt62": 2.97}}, "broken_bonds_angstrom": {"O150–Hf204": 3.09}, "largest_move_of_a_host_atom_angstrom": {"within 5 Å": 0.35, "beyond": 0.14}, "near_atoms_angstrom": {"Al214": [0.0, 0.0, 0.0], "O159": [0.09, -0.43, 1.77], "Pt51": [0.26, -1.4, -2.14], "Pt52": [1.01, 1.26, -2.13], "Pt69": [2.56, 0.77, 0.1], "Pt48": [-1.67, 0.63, -1.99], "Pt68": [1.86, -1.97, 0.06], "Pt64": [-0.89, -2.66, -0.03], "Pt66": [0.67, 2.73, 0.19], "Pt61": [-2.79, -0.48, 0.25], "Pt62": [-1.99, 2.19, 0.23], "Hf168": [-0.47, 1.37, 2.68], "O99": [-2.35, -0.22, 2.31], "Hf96": [-1.42, -2.15, 2.48], "Hf184": [1.94, -1.17, 2.79], "Pt55": [2.97, -0.74, -2.19], "O213": [1.68, 0.8, 3.33]}}}, "electrons": {"HSE06": {"oxide_edges_nearest_the_defect_in_the_clean_stack_eV": {"valence": -2.33, "conduction": 3.23}, "bader_charges": {"Al214": 2.29, "O159": -1.52, "Pt51": -0.29, "Pt52": -0.15, "Pt69": -0.36, "Pt48": -0.23, "Pt68": -0.46}, "their_changes_from_the_clean_stack": {"O159": -0.27, "Pt51": -0.26, "Pt52": -0.17, "Pt69": -0.22, "Pt48": -0.21, "Pt68": -0.16}, "shift_of_the_oxide's_bands_eV_by_distance_from_that_interface": {"4 Å": -0.06, "7 Å": -0.05, "10 Å": -0.03, "12 Å": -0.02, "15 Å": -0.02}}, "LAK": {"oxide_edges_nearest_the_defect_in_the_clean_stack_eV": {"valence": -1.82, "conduction": 2.77}, "bader_charges": {"Al214": 2.35, "O159": -1.51, "Pt51": -0.31, "Pt52": -0.15, "Pt69": -0.37, "Pt48": -0.23, "Pt68": -0.46}, "their_changes_from_the_clean_stack": {"O159": -0.25, "Pt51": -0.28, "Pt52": -0.17, "Pt69": -0.23, "Pt48": -0.23, "Pt68": -0.16}, "shift_of_the_oxide's_bands_eV_by_distance_from_that_interface": {"4 Å": -0.05, "7 Å": -0.04, "10 Å": -0.03, "12 Å": -0.02, "15 Å": -0.01}}, "r²SCAN": {"oxide_edges_nearest_the_defect_in_the_clean_stack_eV": {"valence": -1.75, "conduction": 2.7}, "bader_charges": {"Al214": 2.32, "O159": -1.5, "Pt51": -0.3, "Pt52": -0.16, "Pt69": -0.37, "Pt48": -0.23, "Pt68": -0.46}, "their_changes_from_the_clean_stack": {"O159": -0.27, "Pt51": -0.28, "Pt52": -0.18, "Pt69": -0.23, "Pt48": -0.22, "Pt68": -0.16}, "spin_on_the_near_atoms_muB": 0.0, "shift_of_the_oxide's_bands_eV_by_distance_from_that_interface": {"4 Å": -0.05, "7 Å": -0.04, "10 Å": -0.02, "12 Å": -0.02, "15 Å": -0.01}}, "PBEsol": {"oxide_edges_nearest_the_defect_in_the_clean_stack_eV": {"valence": -1.53, "conduction": 2.36}, "bader_charges": {"Al214": 2.21, "O159": -1.45, "Pt51": -0.28, "Pt52": -0.16, "Pt69": -0.35, "Pt48": -0.21, "Pt68": -0.43}, "their_changes_from_the_clean_stack": {"O159": -0.28, "Pt51": -0.26, "Pt52": -0.17, "Pt69": -0.22, "Pt48": -0.21, "Pt68": -0.15}, "spin_on_the_near_atoms_muB": 0.0, "shift_of_the_oxide's_bands_eV_by_distance_from_that_interface": {"4 Å": -0.05, "7 Å": -0.03, "10 Å": -0.02, "12 Å": -0.01, "15 Å": -0.01}}}, "run_times": ["search of the defect's forms with the learned potential PET-MAD (213 atoms): 133 s on 16 vCPUs (AMD EPYC).", "relaxation with r²SCAN, 4 runs (213 atoms): 173 to 657 s each on 16 vCPUs (AMD EPYC, AMD EPYC 9755, Intel Xeon 6975P-C, Intel Xeon Platinum 8488C).", "single point with r²SCAN, 4 runs (213 atoms): 204 to 1,796 s each on 32 vCPUs (AMD EPYC, AMD EPYC 9755).", "relaxations with a learned potential, and not DFT (213 atoms): 9 s on one shared H100.", "single point with HSE06, 2 runs (213 atoms): 77 to 437 s each on one H200.", "single point with HSE06 (213 atoms): 3,774 s on 32 vCPUs (AMD EPYC 9755).", "single point with LAK (213 atoms): 2,250 s on 32 vCPUs (AMD EPYC).", "single point with LAK, 2 runs (213 atoms): 518 to 692 s each on 16 vCPUs (AMD EPYC, Intel Xeon 6975P-C).", "single point with PBEsol, 2 runs (213 atoms): 351 to 1,247 s each on 32 vCPUs (AMD EPYC, AMD EPYC 9755)."]}